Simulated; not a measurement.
{"formula": "HfP2S6", "space_group": "R3", "property": "spin–orbit splittings at the band edges", "method": {"name": "r²SCAN with spin–orbit coupling", "program": "dft", "known_error": "In our tests on 11 semiconductors with no atom heavier than tellurium, r²SCAN's split-off energies were typically 5% under the measured ones (in Carrier and Wei, arXiv:cond-mat/0403409), while its gaps are usually too narrow, and its spin splittings have had only one test against measurement (Sakano et al., arXiv:1205.3005)."}, "notes": ["The bands, and so the gap, were made self-consistent with spin–orbit coupling, with no atom moved.", "Coordinates of k are in the reciprocal axes of the conventional cell.", "The remaining notes are on the crystal's structure and ground state.", "The gap in r²SCAN+rVV10 is typically 20 to 30% too narrow, by our tests."], "structure": {"cell": {"a": 6.117, "c": 19.374}, "sites": [["Hf", "3a", 0, 0, 0], ["P", "3a", 0, 0, 0.2765], ["P", "3a", 0, 0, 0.3893], ["S", "9b", -0.001, 0.3611, 0.751], ["S", "9b", 0.0008, 0.636, 0.5816]], "relaxed_in": "r²SCAN+rVV10", "starting_structure": "a calculated one from the Alexandria database"}, "values": {"r²SCAN_gap_without_the_coupling_eV": 2.3, "r²SCAN_gap_with_the_coupling_eV": 2.24, "valence_top_at": "near k = (0.69, −0.37, 0.06)", "conduction_bottom_at": "near k = (0.27, 0.25, 0.02)", "valence_spin_splitting_meV": 10, "conduction_spin_splitting_meV": 110}, "ground_state": {"method": "r²SCAN+rVV10", "program": "dft", "energy_above_hull_meV_per_atom": 0, "magnetic_order": "none"}, "notes_on_the_results": {"notes": ["Without the coupling, neither edge is a threefold level that lies clear of the other bands, so no split-off energy is given.", "Spins at the valence edge: the band's two branches lie 10 meV apart. The edge is a valley away from the k-points at which time reversal makes them meet, so it has no linear coefficient.", "Spins at the conduction edge: the band's two branches lie 110 meV apart. The edge is a valley away from the k-points at which time reversal makes them meet, so it has no linear coefficient. Of such points the band comes nearest to the edge at the zone-boundary point k = (0.5, 0, 0.5), 227 meV higher, near which its branches part by 2αk, with α of 0.88 eV Å roughly along [0 1 0], 0.39 roughly along [3 2 1], and next to nothing at right angles to both."]}, "run_times": {"this_property": ["r²SCAN single point, 2 runs (9 atoms): 8 s (4×4×4 k-mesh) and 15 s (200 k-points) on 4 vCPUs (AMD EPYC).", "r²SCAN single point with band energies, 3 runs (9 atoms, 4×4×4 k-mesh): from 9 s (bands at 15 k-points) to 16 s (bands at 65 k-points) on 4 vCPUs (AMD EPYC), summing to 37 s.", "r²SCAN+SOC single point with band energies (9 atoms, 4×4×4 k-mesh, with a search for the band edges over many further k-points): 17 s on 16 vCPUs (AMD EPYC).", "Together these used 8.5 vCPU-minutes."]}}